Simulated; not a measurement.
{"formula": "AgIn5Se8", "space_group": "C2", "property": "Bader charges", "method": {"name": "r²SCAN+rVV10, with Bader's analysis of the density", "program": "our DFT code", "known_error": "In our tests on over 100 crystals, our DFT code's and VASP's mean charges of an element differed by 0.01 e in the median, and by about 0.3 e at most, in perchlorates, where our DFT code's match a calculation with all the electrons."}, "notes": ["Sites are numbered by element in the order of the structure's list, and are given only where an element's atoms differ by 0.05 e or more.", "A Bader charge is not an oxidation state: in a salt it's usually smaller, and in an alloy it also counts how the atoms share the space.", "Our own script averages the atoms' charges, and gives any maximum of the density on a bond between two like atoms of a non-metal or metalloid to those atoms.", "The remaining notes are on the crystal's structure and ground state.", "r²SCAN+rVV10 puts Cu's and Ag's filled d levels too high, so such a compound's gap is typically 0.6 to 1.1 eV too narrow, and can close."], "values": {"mean_charges_e": {"Ag": 0.28, "In": 1.11, "Se": -0.73}, "charges_of_unlike_sites_e": {"Se1": -0.76, "Se2": -0.7, "Se3": -0.76, "Se4": -0.71}, "mean_basin_volumes_Å3": {"Ag": 23.4, "In": 21.1, "Se": 33.5}}, "structure": {"cell": {"a": 8.262, "b": 11.597, "c": 8.277, "beta": 90.41}, "sites": [["Ag", "2a", 0, 0, 0], ["In", "2a", 0, 0.4817, 0], ["In", "2b", 0, 0.0072, 0.5], ["In", "2b", 0, 0.4913, 0.5], ["In", "4c", 0.2372, 0.2434, 0.2421], ["Se", "4c", 0.0151, 0.6276, 0.2482], ["Se", "4c", 0.0326, 0.1357, 0.7487], ["Se", "4c", 0.2439, 0.8601, 0.4807], ["Se", "4c", 0.246, 0.8565, 0.0235]], "relaxed_in": "r²SCAN+rVV10", "starting_structure": "a calculated one from the Materials Project"}, "ground_state": {"method": "r²SCAN+rVV10", "program": "our DFT code", "energy_above_hull_meV_per_atom": 1, "magnetic_order": "none"}, "run_times": {"this_property": ["Our DFT code, r²SCAN+rVV10 single point with Bader charges (14 atoms, 128 k-points): 33 s on 16 vCPUs (AMD EPYC)."]}}